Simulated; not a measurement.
{"formula": "Sr6Pd2Au", "space_group": "P-31m", "property": "electric field gradients and quadrupole couplings", "method": {"name": "r²SCAN", "program": "dft", "known_error": "In our tests on 74 crystals, 83 quadrupole couplings of various elements lay typically 10% from the measured ones, and within 25% four times in five, though small ones can be far off."}, "notes": ["Spin–orbit coupling is left out, which can move the gradients at and beside Au. In our tests it moved some heavy elements' by next to nothing, and Bi's in Bi₂Se₃ by over half."], "caution": "Some of these results are doubtful; see the notes after them.", "structure": {"cell": {"a": 7.541, "c": 7.219}, "sites": [["Sr", "6k", 0.3369, 0, 0.2401], ["Pd", "2c", "1/3", "2/3", 0], ["Au", "1b", 0, 0, 0.5]], "relaxed_in": "r²SCAN", "starting_structure": "a calculated one from the Alexandria database"}, "values": {"sites": null}, "ground_state": {"method": "r²SCAN", "program": "dft", "energy_above_hull_meV_per_atom": 24, "magnetic_order": "none"}, "notes_on_the_results": {"notes": ["The gradients are for atoms at rest. Vzz is the tensor's principal value of largest size, in 10²¹ V/m², and η its asymmetry. C_Q is the size of eQVzz/h, for ¹⁹⁷Au, which has spin 3/2 and Q = +547 mb (Stone, IAEA, INDC(NDS)-0833, 2021). None is given as a value, since a gradient at Au didn't settle.", "The gradient at Au didn't settle, since its Vzz of about +0.24 changes by 0.10 on a coarser mesh of k-points.", "Vzz at other sites: Sr −4.79 (with η = 0.93, so of unsure sign), Pd +0.04.", "At another element's site that isn't called unsure, a coarser mesh of k-points may change the gradient by up to a quarter, or by 0.04 × 10²¹ V/m² where it is small."]}, "run_times": {"this_property": ["r²SCAN single point with electric field gradients, 2 runs (9 atoms, 800 eV cutoff): 31 s (9×9×9 k-mesh) and 49 s (1,200 k-points) on 16 vCPUs (AMD EPYC)."]}}